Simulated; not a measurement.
{"title": "On bare rutile TiO₂(110), one Ti atom takes 2 OCH₃", "sort": "removal by an acid", "process": "A model of a step in thermal atomic layer etching. Materials and reagents are varied systematically, so this pair needn't be a known or workable etch.", "surface": "bare rutile TiO₂(110). The reacting atom is one of the top Ti atoms, chosen for its low coordination. It starts with 5 O as neighbours.", "notation": "Each energy is that of its equation's right side less the left, so it's negative where energy is released. What isn't in square brackets is a gas.", "series": [{"series": "On oxides, a metal atom takes 2 OCH₃", "what_changes": "the surface", "here": "bare rutile TiO₂(110)"}, {"series": "On the (110) face of a rutile dioxide, a metal atom takes 2 OCH₃", "what_changes": "the compound", "here": "TiO₂"}, {"series": "On bare rutile TiO₂(110), one Ti atom takes 2 of an anionic ligand", "what_changes": "the ligand", "here": "OCH₃"}, {"series": "On bare rutile TiO₂(110), one Ti atom takes one OCH₃ after another", "what_changes": "their number", "here": 2}], "method": {"slab": "The slab was cut from the bulk crystal, with 3 trilayers, of which the lowest is held. Its back has split water, which stands in for the crystal below. For this record DFT relaxed all but the 54 held atoms of the slab's 126 (Ti₃₆H₁₂O₇₈), in a periodic cell of 10.97 by 10.97 Å at 72° (1.15 nm²) that is 30 Å high.", "dft": "Plane-wave PAW DFT in our DFT code, with a cutoff of 570 eV (around which the plane waves fade out), the Γ point alone, Gaussian smearing of 0.02 eV and a dipole correction. Each gas is one molecule in a box, at the same cutoff. Structures were converged on r²SCAN+rVV10's own forces, to 0.03 eV/Å unless a doubt says otherwise, by our optimiser, in which a learned potential only chooses the next point. Each energy is then a single point with a search for lower electronic states, magnetic ones included. The values in HSE06-D3(BJ), rev-vdW-DF2, RPBE and ωB97M-V are such single points on r²SCAN+rVV10's structures, and not those methods' own minima or saddles. RPBE has no dispersion term, so can put a state that dispersion binds, as it does a large adsorbed molecule, far too high.", "search": "Each changed surface was searched with the potential PET-MAD-S 1.6, learned from r²SCAN without spin, with D3(BJ) added, in 432 to 480 relaxations from random starts, short hot dynamics, ligands placed anew, hops of anions and hops of protons. Only forms in which every ligand is whole and bonded to the reacting atom, and no other metal atom has moved by over 1.6 Å, were counted. Those counts include a deeper search, from new starts and with more moves of anions, for the surface with 1 OCH₃ on its Ti atom and 1 H on its O atoms and the surface with 2 OCH₃ on its Ti atom and 2 H on its O atoms. Molecules' shapes and spins were searched with the learned potential OrbMol-v2. DFT relaxed the lowest one or few of each, and its own lowest is given. A lower form may exist."}, "known_errors": ["This sort missed our check against whether acetylacetone etches oxide powders continuously, a little or not at all, which tests only an order. Over 9 cases, the energy of an atom's whole removal from one flat face in r²SCAN+rVV10 put 7 of 20 like pairs (35%) in the measured order, where the mark was 75% and chance gives 50%. So these energies alone don't tell which oxides an acid etches. No other acid was tested. Split afterwards, 4 of 6 pairs of one valence were right, but only 3 of the other 14. The likely reason is that these energies lack the entropy of the gas that is used up, and so favour a metal that takes more ligands.", "A search with twice the effort and another seed led DFT to a form of one of the changed surfaces over 0.1 eV lower in 11 of 46 repeated cases (by up to 1.33 eV). Those repeats were made without any deeper search. On halides, slabs with 1.5 to 2.1 times the atoms changed 12 cases' energies by 0.076 eV on average (2.1% of their mean size), and by at most 0.22. VASP, on the same structures and where it found the same total moments, changed 26 cases' energies by 0.035 eV on average (1.3% of their mean size), and by at most 0.18. A finer k-mesh changed 24 cases' energies by 0.007 eV on average (0.2% of their mean size), and by at most 0.08.", "With two or more ligands on the atom, one search alone can miss a far lower form. ", "Molecules and crystals passed our check of the changes between like cases, against measured or tabulated enthalpies, which include the vibrations that these energies lack. r²SCAN+rVV10's mean errors, with their shares of the enthalpies' mean size, were 0.17 eV (5%) for 19 sublimations of halides, 0.10 eV (9%) for 13 gaseous dimers and adducts, 0.31 eV (33%) for 9 gas reactions that each exchange two to four F for Cl (half of it from InF₃ alone) and 0.33 eV (35%) for 4 reactions that form gaseous acetylacetonates. In the first two groups its values mostly lie above the enthalpies. On r²SCAN+rVV10's structures the four shares were 4, 8, 50 and 52% in HSE06-D3(BJ); 11, 10, 39 and 46% in rev-vdW-DF2; 43, 42, 41 and 53% in RPBE; 4, 5, 35 and 24% in ωB97M-V.", "Energies are electronic ones, extrapolated to no smearing, with no zero-point, thermal or entropy terms and no spin–orbit coupling. They hold for this slab and coverage, and the slab's size wasn't varied for this case.", "These are differences between minima. No barrier was calculated, nor any decomposition of the ligands, and each gas is the one written molecule, though some would condense or form larger ones."], "doubts": ["Some of these results are doubtful; see the notes after them."], "values": [{"quantity": "energy to take up the last ligand from its acid", "definition": "[the surface with 1 OCH₃ on its Ti atom and 1 H on its O atoms] + CH₃OH → [the surface with 2 OCH₃ on its Ti atom and 2 H on its O atoms]", "eV": {"r²SCAN+rVV10": -0.19, "HSE06-D3(BJ)": -0.11, "rev-vdW-DF2": -0.04, "RPBE": 0.9, "ωB97M-V": -0.19}, "agreement": "The 4 methods with dispersion agree on the sign, and span 0.15 eV, or 79% of r²SCAN+rVV10's value. RPBE, without dispersion, has the opposite sign to r²SCAN+rVV10."}], "notes": ["In the search for the surface with 2 OCH₃ on its Ti atom and 2 H on its O atoms, the learned potential met a form 1.14 eV below its own lowest, in which a ligand was no longer bonded to the reacting atom, and which DFT didn't calculate. That form was passed over, so the state may be metastable.", "With 2 OCH₃, 1 of the surface's own O has changed site. That state's energy includes this, on which the methods can differ much."], "states": {"about": "All of these are r²SCAN+rVV10's, unless a key names another method. An atom's number is its place in the cell, and a bonded neighbour is any atom within about 1.3 times the sum of the covalent radii. A slab's gap and edges are those of the whole thin slab at its k-points, surface states and underside included, so they aren't the material's own. The dipole is the whole cell's, and is positive where its positive end is on top. Numbers differ from state to state. Positions are those of the reacting atom, its ligands and their bonded neighbours, or of the atoms around a vacancy, with the vacuum along +z.", "each": [{"state": "the starting surface", "formula": "Ti₃₆H₁₂O₇₈", "bonded_neighbours_Å": {"Ti98": "O86 1.79, O110 1.94, O109 1.94, O119 1.94, O118 1.94"}, "bonds_that_tie_it_to_the_surface_Å": {"Ti98": [1.79, 1.94, 1.94, 1.94, 1.94]}, "bader_charges_e": {"Ti98": 2.33}, "gap_eV": {"r²SCAN+rVV10": 2.27, "HSE06-D3(BJ)": 3.43}, "band_edges_from_the_vacuum_eV": {"r²SCAN+rVV10": {"highest_filled": -7.53, "lowest_empty": -5.26}, "HSE06-D3(BJ)": {"highest_filled": -8.27, "lowest_empty": -4.84}}, "dipole_e_Å": -0.52, "positions_Å": "O86 2.40 1.74 12.84; Ti98 2.40 1.73 14.64; O109 0.49 1.84 14.97; O110 2.87 3.58 14.97; O118 1.93 -0.13 14.95; O119 4.31 1.62 14.95"}, {"state": "the surface with 1 OCH₃ on its Ti atom and 1 H on its O atoms", "formula": "Ti₃₆CH₁₆O₇₉", "other_starts_relaxed_by_dft_lie_higher_by_eV": [0.05, 0.32], "bonded_neighbours_Å": {"Ti98": "O127 1.79, O118 1.96, O109 1.97, O110 1.98, O119 1.98, O86 2.23", "H132": "O125 0.97"}, "bonds_that_tie_it_to_the_surface_Å": {"Ti98": [1.96, 1.97, 1.98, 1.98, 2.23]}, "ligands'_bonds_to_metal_atoms_Å": ["OCH₃: O127–Ti98 1.79"], "rise_from_its_starting_place_Å": 0.44, "bader_charges_e": {"Ti98": 2.35, "O127": -1.09, "sum over the ligands": -0.46}, "gap_eV": {"r²SCAN+rVV10": 2.26, "HSE06-D3(BJ)": 3.42}, "dipole_e_Å": -0.18}, {"state": "the surface with 2 OCH₃ on its Ti atom and 2 H on its O atoms", "formula": "Ti₃₆C₂H₂₀O₈₀", "other_starts_relaxed_by_dft_lie_higher_by_eV": [0.07, 0.2, 0.28, 0.4, 0.44], "bonded_neighbours_Å": {"Ti98": "O133 1.79, O110 1.86, O119 1.95, O118 1.97, O86 2.21, O127 2.28", "H132": "O109 0.97", "H138": "O121 0.96"}, "bonds_that_tie_it_to_the_surface_Å": {"Ti98": [1.86, 1.95, 1.97, 2.21]}, "ligands'_bonds_to_metal_atoms_Å": ["OCH₃: O127–Ti97 2.03, O127–Ti98 2.28, O127–Ti106 2.23", "OCH₃: O133–Ti98 1.79"], "rise_from_its_starting_place_Å": 0.43, "bader_charges_e": {"Ti98": 2.32, "O127": -1.21, "O133": -1.08, "sum over the ligands": -1.07}, "gap_eV": {"r²SCAN+rVV10": 2.27, "HSE06-D3(BJ)": 3.43}, "band_edges_from_the_vacuum_eV": {"r²SCAN+rVV10": {"highest_filled": -6.63, "lowest_empty": -4.36}, "HSE06-D3(BJ)": {"highest_filled": -7.39, "lowest_empty": -3.97}}, "dipole_e_Å": 0.07, "positions_Å": "O86 2.39 1.72 12.87; Ti97 -0.11 0.05 14.62; Ti98 2.38 1.95 15.07; Ti106 3.14 -1.84 14.96; O109 7.06 5.33 16.88; O110 2.90 3.72 14.81; O118 0.42 1.86 14.86; O119 4.30 1.66 14.92; O121 -1.91 2.63 16.11; O127 1.72 -0.20 15.48; C128 1.31 -0.29 16.88; H129 2.20 -0.25 17.50; H130 0.68 0.58 17.12; H131 0.79 -1.22 17.03; H132 6.51 6.03 17.25; O133 2.50 2.15 16.84; C134 3.40 2.84 17.66; H135 3.14 2.69 18.71; H136 4.42 2.47 17.49; H137 3.35 3.92 17.43; H138 -2.25 3.11 16.87"}, {"state": "CH₃OH", "formula": "CH₄O", "bonded_neighbours_Å": {"H1": "O2 0.96"}, "bader_charges_e": {"H1": 0.56, "O2": -1.11}}]}, "notes_on_the_results": {"doubts": ["Binding on this face swings with the number of layers. On the bare slab, split water is bound about 0.1 eV (8%) more strongly than the mean for six and seven layers, and NH₃ within 2% of it. The slab's highest filled level lies in its lower half, about 0.3 eV inside the upper half's gap."]}, "run_times": ["r²SCAN+rVV10 relaxation in our DFT code, with the learned potential PET-MAD choosing the steps, 10 runs (126 to 138 atoms): 50 to 280 s each on 16 vCPUs (AMD EPYC, Intel Xeon).", "r²SCAN+rVV10 single point in our DFT code, with a search for lower electronic states, 10 runs (126 to 138 atoms): 87 to 322 s each on 16 vCPUs (AMD EPYC, Intel Xeon).", "search for low forms with the learned potential PET-MAD and D3(BJ), 6 runs (129 to 138 atoms): 1,671 to 6,318 s each on 16 vCPUs (AMD EPYC, Intel Xeon).", "search for low forms with the learned potential PET-MAD and D3(BJ) (126 atoms): 2,694 s on 32 vCPUs (AMD EPYC).", "rev-vdW-DF2 single point in our DFT code, with a search for lower electronic states, 3 runs (126 to 138 atoms): 41 to 141 s each on 16 vCPUs (AMD EPYC, Intel Xeon).", "RPBE single point in our DFT code, with a search for lower electronic states, 3 runs (126 to 138 atoms): 26 to 112 s each on 16 vCPUs (AMD EPYC, Intel Xeon).", "HSE06-D3(BJ) single point in our DFT code, with a search for lower electronic states (126 atoms): 19 s on one H200.", "ωB97M-V single point in our DFT code, with a search for lower electronic states, 2 runs (126 to 138 atoms): 35 to 41 s each on one H100.", "HSE06-D3(BJ) single point in our DFT code, with a search for lower electronic states, 2 runs (132 to 138 atoms): 468 to 1,133 s each on 16 vCPUs (Intel Xeon).", "ωB97M-V single point in our DFT code, with a search for lower electronic states (132 atoms): 1,739 s on 16 vCPUs (Intel Xeon).", "search for a molecule's low forms with the learned potential OrbMol-v2 (6 atoms): 9 s on 8 vCPUs (Intel Xeon).", "r²SCAN+rVV10 relaxation of a molecule in our DFT code, with the learned potential OrbMol-v2 choosing the steps (6 atoms): 14 s on 16 vCPUs (AMD EPYC).", "r²SCAN+rVV10 single point of a molecule in our DFT code, with a search for lower electronic states (6 atoms): 38 s on 8 vCPUs (AMD EPYC).", "rev-vdW-DF2 single point of a molecule in our DFT code, with a search for lower electronic states (6 atoms): 20 s on 8 vCPUs (AMD EPYC).", "RPBE single point of a molecule in our DFT code, with a search for lower electronic states (6 atoms): 15 s on 8 vCPUs (AMD EPYC).", "HSE06-D3(BJ) single point of a molecule in our DFT code, with a search for lower electronic states (6 atoms): 24 s on 8 vCPUs (AMD EPYC).", "ωB97M-V single point of a molecule in our DFT code, with a search for lower electronic states (6 atoms): 80 s on 8 vCPUs (AMD EPYC)."]}